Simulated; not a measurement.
{"formula": "C12H16N4NiO4S", "space_group": "C2/c", "property": "magnetic ground state among collinear orders", "method": {"name": "r²SCAN+rVV10", "program": "dft", "known_error": "On insulators without a U in our tests, it told rightly whether a magnet has a net moment or is an antiferromagnet in 124 of 135, missed measured ordered moments by 0.4 μB on average, and gave an order to 9 of 22 that really have none. Its competing phases and elements may have used one too. Put on one zero, their energies agreed within 0.13 meV per atom in nine of ten, but about one magnetic run in fifty ended in another state."}, "notes": ["The moments are spins alone, and a site's is that within a sphere whose radius is about 0.4 of its atom's shortest bond.", "A label such as O1 counts that element's sites, in the structure's order.", "Without a U, the gap in r²SCAN+rVV10 of a compound with moments on an open d shell can be several times too narrow."], "caution": "Some of these results are doubtful; see the notes after them.", "structure": {"cell": {"a": 24.624, "b": 6.065, "c": 10.43, "beta": 114.48}, "sites": [["N", "8f", 0.0642, 0.2459, 0.0106], ["N", "8f", 0.0745, 0.0987, 0.6772], ["H", "8f", 0.0584, 0.3401, 0.925], ["H", "8f", 0.0613, 0.347, 0.0866], ["H", "8f", 0.0719, 0.2596, 0.7026], ["H", "8f", 0.0752, 0.0047, 0.7592], ["H", "8f", 0.1587, 0.3144, 0.9464], ["H", "8f", 0.1752, 0.3441, 0.7412], ["H", "8f", 0.2449, 0.0591, 0.0066], ["H", "8f", 0.2537, 0.2685, 0.6572], ["Ni", "4a", 0, 0, 0], ["C", "8f", 0.1193, 0.1279, 0.0592], ["C", "8f", 0.1244, 0.056, 0.6444], ["C", "8f", 0.1634, 0.1711, 0.0125], ["C", "8f", 0.1725, 0.1978, 0.6791], ["C", "8f", 0.2115, 0.0277, 0.0467], ["C", "8f", 0.2163, 0.1565, 0.63], ["O", "8f", 0.0309, 0.1867, 0.3762], ["O", "8f", 0.0457, 0.4661, 0.2317], ["S", "4e", 0, 0.3275, 0.25]], "relaxed_in": "r²SCAN+rVV10", "starting_structure": "a measured one from the Crystallography Open Database"}, "values": {"magnetic_order": "ferromagnetic", "kind_of_order_is_decided_in_this_method": false, "net_moment_μB_per_formula_unit": 2.0, "magnetisation_T": 0.066, "site_moments_μB": {"Ni": 1.63, "O1": 0.03}}, "ground_state": {"method": "r²SCAN+rVV10", "program": "dft", "energy_above_hull_meV_per_atom": 155}, "notes_on_the_results": {"notes": ["The lowest orders that were compared lie within 1 meV per magnetic atom of each other, so in this method the crystal would order only below about 10 K, if at all, unless other pairs of spins couple more strongly.", "The magnetic order is undecided, since the lowest states are too close to rank with confidence. One of them has opposed spins and no net moment, and the values are for another.", "This is the lowest state found from nine collinear starts. The gap depends on the order: in r²SCAN+rVV10 and on the same k-points, another state, with opposed spins and no net moment, has a gap that is 0.12 eV wider."]}}